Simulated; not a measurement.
{"formula": "AgInGeSe4", "space_group": "I-4", "property": "surface energy and band edges", "of": {"face": "(1 1 2)", "terminations": ["Se, with 2 Se at 0.39 Å beneath it as cut", "Se, with AgInGe at 2.36 Å beneath it as cut"]}, "method": {"name": "r²SCAN+rVV10 on a slab", "program": "dft"}, "notes": ["The cut isn't flat, but goes round some atoms.", "The cut breaks 3.6 Ag–Se (2.65 Å) and 3.6 In–Se (2.61 Å) bonds per nm², for the two new faces together.", "The slab's two sides differ, so its energy and stress are their means, and any pair of numbers is in the order of the terminations.", "The slab is bare and stoichiometric. A learned potential (PET-OMat) chose its cut.", "The remaining notes are on the crystal's structure and ground state.", "r²SCAN+rVV10 puts Cu's and Ag's filled d levels too high, so such a compound's gap is typically 0.6 to 1.1 eV too narrow, and can close."], "caution": "Some of these results are doubtful; see the notes after them.", "structure": {"cell": {"a": 5.772, "c": 10.904}, "sites": [["Ag", "2a", 0, 0, 0], ["In", "2c", 0, 0.5, 0.25], ["Ge", "2b", 0, 0, 0.5], ["Se", "8g", 0.2012, 0.2572, 0.6324]], "relaxed_in": "r²SCAN+rVV10", "starting_structure": "a calculated one from the Materials Project", "slab": {"atoms": 42, "thickness_A": 19.6, "surface_cell": {"a": 6.81, "b": 8.16, "gamma": 90.0}}}, "values": {"mean_surface_energy_J_per_m2": null, "ionisation_energy_eV": null, "electron_affinity_eV": null}, "ground_state": {"method": "r²SCAN+rVV10", "program": "dft", "energy_above_hull_meV_per_atom": 0, "magnetic_order": "none"}, "notes_on_the_results": {"notes": ["As cut, the slab has an electric field inside, from a polar cut or from charge that passes between its sides, and it wasn't relaxed. Another termination of this face needn't have one. Such a field tilts a slab's levels, and makes its energy depend on its thickness. So its figures are unreliable, and none is given as a value."], "on_the_method": {"known_error": "None applies, since it gives no value."}}, "run_times": {"this_property": ["The learned potential PET-OMat, first guess at the structure, which DFT may not use (7 atoms): 10 s on 4 vCPUs (AMD EPYC).", "The learned potential PET-OMat, screening and relaxations of candidate slabs, 5 runs (at most 128 atoms): from 88 s (1 face) to 5.6 min (14 faces) on 16 vCPUs (AMD EPYC), summing to 13 min.", "r²SCAN+rVV10 single point, 28 runs: from 10 s (14 atoms, 44 k-points) to 11 min (112 atoms, 24 k-points, cell with vacuum) on 16 vCPUs (AMD EPYC), summing to 68 min.", "r²SCAN+rVV10 single point, 6 runs: from 11 s (7 atoms, 54 k-points) to 25 s (14 atoms, 36 k-points) on 4 vCPUs (AMD EPYC), summing to 96 s.", "r²SCAN+rVV10 relaxation in a fixed cell, 3 runs (cell with vacuum): from 4.8 min (56 atoms, 6 k-points, 17 steps) to 14 min (84 atoms, 18 k-points, 14 steps) on 16 vCPUs (AMD EPYC), summing to 24 min.", "r²SCAN+rVV10 single point with band energies, 2 runs (7 atoms, bands at 1 k-point): 9 s (4×4×4 k-mesh) and 9 s (75 k-points) on 4 vCPUs (AMD EPYC).", "HSE06 single point with band energies (7 atoms, 75 k-points, bands at 2 k-points): 25 s on 16 vCPUs (AMD EPYC).", "Together these used 28 vCPU-hours.", "These runs were for 9 cuts of its faces together."]}}